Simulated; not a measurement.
{"formula": "KAuPTe3", "space_group": "C2/m", "property": "Bader charges", "method": {"name": "r²SCAN+rVV10, with Bader's analysis of the density", "program": "our DFT code", "known_error": "In our tests on over 100 crystals, our DFT code's and VASP's mean charges of an element differed by 0.01 e in the median, and by about 0.3 e at most, in perchlorates, where our DFT code's match a calculation with all the electrons."}, "notes": ["Sites are numbered by element in the order of the structure's list, and are given only where an element's atoms differ by 0.05 e or more.", "A Bader charge is not an oxidation state: in a salt it's usually smaller, and in an alloy it also counts how the atoms share the space.", "Our own script averages the atoms' charges, and gives any maximum of the density on a bond between two like atoms of a non-metal or metalloid to those atoms.", "The values leave out spin–orbit coupling.", "The remaining notes are on the crystal's structure and ground state.", "Without spin–orbit coupling, a narrow gap in r²SCAN+rVV10 of a compound of Sb, Te, Hg or Tl can be too wide as well as too narrow."], "caution": "The crystal's structure or ground state is in some doubt; see the notes after the results.", "structure": {"cell": {"a": 12.022, "b": 8.288, "c": 8.314, "beta": 108.73}, "sites": [["K", "4i", 0.1629, 0, 0.7444], ["Au", "4g", 0, 0.2513, 0], ["P", "4i", 0.4896, 0, 0.3627], ["Te", "4i", 0.2805, 0, 0.2019], ["Te", "8j", 0.105, 0.2568, 0.3232]], "relaxed_in": "r²SCAN+rVV10", "starting_structure": "a calculated one from the Alexandria database"}, "values": {"mean_charges_e": {"K": 0.83, "Au": -0.28, "P": -0.19, "Te": -0.12}, "charges_of_unlike_sites_e": {"Te1": -0.25, "Te2": -0.06}, "mean_basin_volumes_Å3": {"K": 23.6, "Au": 34.1, "P": 19.2, "Te": 39.7}}, "ground_state": {"method": "r²SCAN+rVV10", "program": "our DFT code", "energy_above_hull_meV_per_atom": 96, "magnetic_order": "none"}, "notes_on_the_results": {"notes": ["The remaining notes are on the crystal's structure and ground state.", "The crystal's relaxation moved far from the starting structure."]}, "run_times": {"this_property": ["Our DFT code, r²SCAN+rVV10 single point with Bader charges (12 atoms, 100 k-points): 19 s on 16 vCPUs (Intel Xeon)."]}}